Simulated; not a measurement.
{"formula": "CrNpF6", "space_group": "C2/m", "property": "magnetic ordering temperature, exchange couplings and magnons", "method": {"name": "r²SCAN+U (U = 1 eV on Cr and 1 eV on Np) fit to collinear orders' energies, with a classical Monte Carlo", "program": "The DFT code and UppASD 6.0.2", "known_error": "On oxides and fluorides with a U it was mostly too low, and came within a quarter of the measured ordering temperature for 7 of 9 in our first test but only 1 of 11 in a second, where it gave 0.1 to 2 times the measured one, and it was far too high for a ferromagnetic iodide."}, "notes": ["The couplings are from the energies of collinear orders, with the relaxed crystal held. 15 runs were made, in cells of up to 32 atoms. The k-meshes have 24 to 72 points.", "The Curie–Weiss temperature is much rougher than an ordering temperature, and can have the wrong sign where couplings compete.", "With a U the couplings and magnons may still be too strong. Classical spins order too low, which can hide that in the temperature.", "The remaining notes are on the crystal's structure and ground state.", "The ground state's moments on neptunium are the spins alone, without the orbital moments that spin–orbit coupling brings. The real moments on neptunium, and their order, may be quite different, or they may vanish.", "In our tests on five chlorides and bromides, the gap in r²SCAN with a U was up to 1.5 eV too narrow. We have tested no fluoride, whose gap may be several eV too narrow.", "With spin–orbit coupling a gap in r²SCAN+U is usually too narrow, so it needn't be nearer the real one than the gap without.", "r²SCAN+U can choose the wrong magnetic order, or give one to a crystal that really has none."], "caution": "Some of these results are doubtful; see the notes after them.", "structure": {"cell": {"a": 10.106, "b": 5.934, "c": 5.702, "beta": 129.72}, "sites": [["Cr", "2a", 0, 0, 0], ["Np", "2d", 0, 0.5, 0.5], ["F", "4i", 0.2314, 0, 0.376], ["F", "8j", 0.0634, 0.2268, 0.8491]], "relaxed_in": "r²SCAN+U (U = 1 eV on Cr and 1 eV on Np)", "starting_structure": "a calculated one from the Alexandria database"}, "values": {"neel_temperature_K": null}, "ground_state": {"method": "r²SCAN+U", "program": "dft", "energy_above_hull_meV_per_atom": 99, "magnetic_order": "antiferromagnetic"}, "notes_on_the_results": {"notes": ["Because of the f moments of Np, none of the figures below is given as a value.", "They are fitted to E = −Σ J e·e over pairs of unit vectors, so a positive J favours parallel spins. There are 7 couplings, out to 5.9 Å, which take in those of longer bonds. Of the couplings, 2 are too small to tell from none, and taken as none. The fit has no separate term for one bond within that reach, at 5.86 Å, so its coupling is either missing or taken in by others. The fit misses the energies by 0.02 meV per spin, where those energies span 14 meV per spin. The spins are Cr 3.0 and Np 4.0 μB, by the orders' net moments. Spin–orbit coupling is left out, and the functional describes the f moments of Np badly, so what follows may be far from the truth.", "The chief couplings in meV, each with the first atom's number of such neighbours and how their spins lie: Cr–Np −1.49 (2 at 3.91 Å, opposed), +2.81 (4 at 4.11 Å, parallel); Cr–Cr +0.15 (4 at 5.48 Å, opposed), +0.18 (4 at 5.86 Å, opposed); Np–Np +0.11 (2 at 5.70 Å, parallel).", "All of one atom's couplings add up to: Cr +12.9, Np +14.4 meV. In such a sum each counts as positive where it favours this order. In the model, parallel spins lie 2.3 meV per spin above this order, with the structure held.", "In the model this order is stable against every small turn, so no spiral, canting or other order lies lower.", "In a classical Monte Carlo (UppASD) it orders at 36 K, against 53 K in mean field. The Curie–Weiss temperature is +33 K for these classical spins.", "Magnons, by UppASD's linear spin-wave theory without anisotropy: their band is 14 meV wide, and long waves travel at 1.3 km/s in the fastest direction and 0.78 in the slowest.", "With the same couplings, quantum spins that all had one S would have mean-field and Curie–Weiss temperatures (S + 1)/S times as large as these classical ones. But the model's moments differ in size, and if the real spins do too, no such factor holds."]}, "run_times": {"this_property": ["r²SCAN+U single point, 12 runs (spin-polarised): from 39 s (8 atoms, 72 k-points) to 3.0 min (16 atoms, 42 k-points) on 4 vCPUs (Intel Xeon), summing to 21 min.", "r²SCAN+U single point, 3 runs (32 atoms, 24 k-points, spin-polarised): 25 s to 2.2 min each on 16 vCPUs, summing to 3.2 min.", "UppASD, classical Heisenberg Monte Carlo temperature scan with the model's ground state and spin waves (4 spins and 22 couplings per cell, supercells of some thousands of spins): 21 s on 16 vCPUs (AMD EPYC).", "Together these used 2.4 vCPU-hours."]}}